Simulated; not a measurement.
{"formula": "CeSe2I2", "space_group": "C2/m", "property": "electric field gradients and quadrupole couplings", "method": {"name": "r²SCAN+rVV10", "program": "dft", "known_error": "In our tests on 74 crystals, 83 quadrupole couplings of various elements lay typically 10% from the measured ones, and within 25% four times in five, though small ones can be far off."}, "notes": ["The gradients are for atoms at rest. Vzz is the tensor's principal value of largest size. A coupling is the size of eQVzz/h, for the isotope's tabulated quadrupole moment Q (Stone, IAEA, INDC(NDS)-0833, 2021). A site's number counts its element's sites in the structure's order.", "Spin–orbit coupling is left out, which can move the gradients at and beside Ce and I. In our tests it moved some heavy elements' by next to nothing, and Bi's in Bi₂Se₃ by over half.", "The remaining notes are on the crystal's structure and ground state.", "r²SCAN leaves the 4f electron of trivalent Ce at the Fermi level, which can make an insulator a metal. A partly filled 4f shell has several states in r²SCAN, and a calculation can end in one that is up to 0.1 eV per atom above the lowest."], "caution": "The crystal's structure or ground state is in some doubt; see the notes after the results.", "structure": {"cell": {"a": 7.579, "b": 13.491, "c": 7.623, "beta": 111.33}, "sites": [["Ce", "4g", 0, 0.1437, 0], ["Se", "4i", 0.1276, 0, 0.3101], ["Se", "4i", 0.3102, 0, 0.1234], ["I", "8j", 0.2617, 0.3059, 0.2547]], "relaxed_in": "r²SCAN+rVV10", "starting_structure": "a calculated one from the Alexandria database"}, "values": {"sites": {"Ce": {"Vzz_1e21_V_per_m2": null}, "Se1": {"Vzz_1e21_V_per_m2": 46.2, "asymmetry": 0.08}, "Se2": {"Vzz_1e21_V_per_m2": 46.9, "asymmetry": 0.1}, "I": {"Vzz_1e21_V_per_m2": -12.9, "asymmetry": 0.76, "Vzz_axis": "at 89° to its shortest bond (to Ce)", "isotope": "127I", "quadrupole_coupling_size_MHz": 215, "highest_NQR_line_MHz": 59.1}}}, "ground_state": {"method": "r²SCAN+rVV10", "program": "dft", "energy_above_hull_meV_per_atom": 39, "magnetic_order": "none"}, "notes_on_the_results": {"notes": ["In 10²¹ V/m², Vzz comes out as −2.33 (asymmetry 0.34) at Ce. That isn't given as a value, since the f shell may be partly filled, and this calculation can't be relied on for which of its orbitals are filled.", "By Löwdin's projections, I's p orbital along the axis of Vzz holds 1.82 electrons, and the two across it 1.70 each on average. These counts move charge from anions to cations, so they compare only between sites with like neighbours, and to about 0.03 electron. In our tests an imbalance of under 0.2 electron followed the gradient poorly.", "The remaining notes are on the crystal's structure and ground state.", "The crystal's relaxation moved far from the starting structure.", "At its size, the gap in r²SCAN+rVV10 is typically 20 to 40% too narrow, by our tests, and can be under half the real one.", "Its Ce comes out tetravalent, with no moment, which is doubtful in a compound without N, O, F or Cl: in our tests Ce was trivalent in all 30 such compounds that had a gap and a measured structure, though most of their formulas ask for that. So the real crystal, if it exists, may have moments on Ce, and then a narrower gap or none, whatever the method's usual error."]}, "run_times": {"this_property": ["r²SCAN+rVV10 single point with electric field gradients (10 atoms, 5×5×5 k-mesh): 37 s on 16 vCPUs (Intel Xeon).", "r²SCAN+rVV10 single point (10 atoms, 5×5×5 k-mesh): 52 s on 16 vCPUs (Intel Xeon).", "Together these used 24 vCPU-minutes."]}}